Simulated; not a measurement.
{"title": "Sn in place of Ga, by its depth in H-covered GaN(0001)-2×2 with N adatoms", "sort": "surface segregation", "process": "epitaxy on GaN from the vapour, or its doping, pretreatment or contamination", "equation": "Sn (deep) + Ga (shallow) → Sn (shallow) + Ga (deep)", "surface": "H-covered GaN(0001)-2×2 with N adatoms: the face that ends in Ga, with one adatom over a hollow and one rest atom in each 2×2 unit. Each dangling bond bears H.", "series": [{"series": "surface segregation, as the dopant changes (its sublattice: cation sites; crystal: GaN; face: (0001)-2×2 with N adatoms; cover: H)", "what_changes": "the dopant", "here": "Sn"}, {"series": "surface segregation, as the face changes (dopant: Sn; its sublattice: cation sites; crystal: GaN; cover: H)", "what_changes": "the face", "here": "(0001)-2×2 with N adatoms"}], "method": {"slab": "The slab has 10 atomic layers, and was built at the bulk's r²SCAN+rVV10 lattice constants. Its lowest two layers are held, as is the underside's ending of H on three dangling bonds in four and BF₃ on the fourth. The top's reconstruction and cover were chosen, and weren't tested against others. The dopant was relaxed from the lattice's sites, and from those with four neighbours in the lattice also with one bond stretched. No other form, such as an interstitial, was searched for. For this record DFT relaxed all but the 45 held atoms of the slab's 150 (Ga₅₉SnB₃N₆₃H₁₅F₉), in a periodic cell of 11.01 by 11.01 Å at 120° (1.05 nm²) that is 27.5 Å high.", "dft": "Plane-wave PAW DFT in our DFT code, with a cutoff of 570 eV (around which the plane waves fade out), a 2×2 mesh of k-points shifted from Γ by 0.5 and 0.5 of a step, Gaussian smearing of 0.02 eV and a dipole correction. Structures were converged on r²SCAN+rVV10's own forces, to 0.03 eV/Å unless a doubt says otherwise, by our optimiser, in which a learned potential only chooses the next point. Each energy is then a single point with a search for lower electronic states, magnetic ones included. The values in HSE06-D3(BJ), rev-vdW-DF2 and RPBE are such single points on r²SCAN+rVV10's structures, and not those methods' own minima or saddles. RPBE has no dispersion term, so can put a state that dispersion binds, as it does a large adsorbed molecule, far too high. The values on a finer k-mesh are single points on the same structures.", "search": "Each slab was relaxed by DFT from the built lattice, with no search for rebuilt forms, so a lower form may exist.", "warnings": "The optimiser's points go through the program's interface for dynamics, which can warn of a trajectory's energy whenever the search jumps to an unrelated structure. A real change of electronic state at a given structure shows against its single point, and is then listed as a doubt."}, "known_errors": ["This sort of step missed our check against measurements. Against 6 measured segregation enthalpies on Si(001) and Ge(001), r²SCAN+rVV10 was off by 0.29 eV on average (53% of their mean size), and too low in 4. On the same structures the error was 0.30 eV (53%) in HSE06-D3(BJ), 0.26 eV (47%) in rev-vdW-DF2, 0.28 eV (51%) in RPBE. Of 9 differences over 0.3 eV between those cases, r²SCAN+rVV10 had the right sign in 8, and was off by 0.39 eV (72%) on average. The references are all one laboratory's, from growth that may not have reached equilibrium, and no compound was checked.", "On our structures, mostly of non-metals, VASP's single points repeated 133 of r²SCAN+rVV10's barriers to 0.008 eV on average (1% of their mean size), and 159 reaction energies to 0.012 eV (1%). A finer k-mesh moved such values by under 0.01 eV on average (under 1%), and by 0.17 eV at most.", "Segregation energies can depend more on the k-mesh than that average, where the dopant gives a carrier. A dopant can also give its carrier to the surface's own states, and its energy then needn't have levelled off by the deep reference's layer.", "Energies are electronic ones, extrapolated to no smearing, with no zero-point, thermal or entropy terms and no spin–orbit coupling. They hold for this slab and coverage, and the slab's size wasn't varied for this case."], "doubts": ["This thin slab has an unscreened field from the crystal's polarisation, which a thick film lacks. It shifts a charged dopant's energy with depth, so these values aren't a thick film's.", "Some of these results are doubtful; see the notes after them."], "values": [{"quantity": "segregation energy to the top atomic layer (a covered site)", "definition": "The neutral slab's energy with the Sn atom there, less that with it in the fifth atomic layer, so it's negative where the shallower site is favoured. There is one Sn atom to 105 Å² of the face, so neither state is the dilute bulk's. Where a layer has several such sites, the lowest counts. In a covered site the Sn atom starts bonded to that site's H.", "eV": {"r²SCAN+rVV10": -0.51, "HSE06-D3(BJ)": -0.54, "rev-vdW-DF2": -0.45, "RPBE": -0.39, "r²SCAN+rVV10 on a finer k-mesh": -0.51}, "agreement": "The slab's 3 methods with dispersion agree on the sign, and span 0.09 eV, or 18% of r²SCAN+rVV10's value. RPBE, without dispersion, has the same sign as r²SCAN+rVV10."}, {"quantity": "segregation energy to the top atomic layer (a site that bears an adatom)", "definition": "As for the value before, at this site.", "eV": {"r²SCAN+rVV10": -1.71, "HSE06-D3(BJ)": -1.85, "rev-vdW-DF2": -1.36, "RPBE": -1.3, "r²SCAN+rVV10 on a finer k-mesh": -1.73}, "agreement": "The slab's 3 methods with dispersion agree on the sign, and span 0.49 eV, or 29% of r²SCAN+rVV10's value. RPBE, without dispersion, has the same sign as r²SCAN+rVV10."}, {"quantity": "segregation energy to the third atomic layer", "definition": "As for the value before, at this site.", "eV": {"r²SCAN+rVV10": -0.95, "HSE06-D3(BJ)": -1.1, "rev-vdW-DF2": -0.79, "RPBE": -0.88, "r²SCAN+rVV10 on a finer k-mesh": -0.96}, "agreement": "The slab's 3 methods with dispersion agree on the sign, and span 0.31 eV, or 33% of r²SCAN+rVV10's value. RPBE, without dispersion, has the same sign as r²SCAN+rVV10."}], "notes": ["In HSE06-D3(BJ) the total moment of the state “Sn in the top atomic layer (a covered site)” and the state “Sn in the fifth atomic layer” doesn't fit the number of electrons, since levels are partly filled over the k-points. A state with a gap may lie lower in that method."], "states": {"about": "All of these are r²SCAN+rVV10's, unless a key names another method. An atom's number is its place in the cell, and a bonded neighbour is any atom within about 1.3 times the sum of the covalent radii, which at a saddle can be a mere contact. Atoms' moments are Hirshfeld's. A slab's gap and edges are those of the whole thin slab at its k-points, surface states and underside included, so they aren't the material's own. Those points omit Γ, so they can overstate even the slab's gap, and serve only to compare states. The dipole is the whole cell's, and is positive where its positive end is on top.", "each": [{"state": "Sn in the top atomic layer (a covered site)", "formula": "Ga₅₉SnB₃N₆₃H₁₅F₉", "forms_relaxed_by_dft": 1, "bonded_neighbours_Å": {"Sn3": "H150 1.72, N13 2.03, N15 2.03, N17 2.03"}, "bader_charges_e": {"Sn3": 1.89}, "gap_eV": {"r²SCAN+rVV10": 0.0, "HSE06-D3(BJ)": 0.0}, "dipole_e_Å": 1.64, "positions_Å": "Sn3 0.92 1.59 19.09; N13 1.85 -0.02 18.27; N15 -0.95 1.59 18.27; N17 1.85 3.20 18.27; H150 0.92 1.60 20.81"}, {"state": "Sn in the top atomic layer (a site that bears an adatom)", "formula": "Ga₅₉SnB₃N₆₃H₁₅F₉", "forms_relaxed_by_dft": 2, "bonded_neighbours_Å": {"Sn6": "N20 2.14, N17 2.14, N16 2.26, N143 2.27"}, "bader_charges_e": {"Sn6": 1.52}, "moments_muB": {"cell": 1.0, "Sn6": 0.41, "N16": 0.19, "N143": 0.19}, "gap_eV": {"r²SCAN+rVV10": 1.07, "HSE06-D3(BJ)": 1.63}, "band_edges_from_the_vacuum_eV": {"r²SCAN+rVV10": {"highest_filled": -4.48, "lowest_empty": -3.41}, "HSE06-D3(BJ)": {"highest_filled": -4.76, "lowest_empty": -3.13}}, "dipole_e_Å": 1.52, "positions_Å": "Sn6 3.62 3.26 19.47; N16 4.66 1.45 18.59; N17 1.79 3.18 18.36; N20 4.60 4.80 18.36; N143 2.57 5.07 20.35"}, {"state": "Sn in the third atomic layer", "formula": "Ga₅₉SnB₃N₆₃H₁₅F₉", "forms_relaxed_by_dft": 4, "bonded_neighbours_Å": {"Sn28": "N42 2.12, N40 2.12, N37 2.12, Ga4 3.27, Ga1 3.27, Ga6 3.27"}, "bader_charges_e": {"Sn28": 1.47}, "moments_muB": {"cell": 1.0, "N16": 0.36, "Sn28": 0.26}, "gap_eV": {"r²SCAN+rVV10": 0.91, "HSE06-D3(BJ)": 1.48}, "band_edges_from_the_vacuum_eV": {"r²SCAN+rVV10": {"highest_filled": -4.27, "lowest_empty": -3.36}, "HSE06-D3(BJ)": {"highest_filled": -4.51, "lowest_empty": -3.02}}, "dipole_e_Å": 1.47, "positions_Å": "Ga1 3.59 -0.14 19.24; Ga4 6.58 1.59 19.24; Ga6 3.59 3.32 19.24; Sn28 4.59 1.59 16.65; N37 3.63 -0.06 15.71; N40 6.49 1.59 15.71; N42 3.64 3.23 15.72"}, {"state": "Sn in the fifth atomic layer", "formula": "Ga₅₉SnB₃N₆₃H₁₅F₉", "forms_relaxed_by_dft": 4, "bonded_neighbours_Å": {"Sn54": "N64 2.05, N42 2.05, N65 2.06, N68 2.06"}, "bader_charges_e": {"Sn54": 2.0}, "gap_eV": {"r²SCAN+rVV10": 0.0, "HSE06-D3(BJ)": 0.0}, "dipole_e_Å": 1.34, "positions_Å": "N42 3.68 3.15 15.93; Sn54 3.67 3.17 13.88; N64 4.63 1.51 13.15; N65 1.75 3.19 13.15; N68 4.62 4.84 13.15"}]}, "notes_on_the_results": {"doubts": ["In the state “Sn in the third atomic layer”, N16–Sn28 has opened to 2.76 Å, so the dopant doesn't have all of that site's bonds."]}, "run_times": ["r²SCAN+rVV10 relaxation in our DFT code, with the learned potential PET-MAD choosing the steps, 12 runs (150 atoms): 456 to 1,319 s each on 16 vCPUs (AMD EPYC, Intel Xeon).", "r²SCAN+rVV10 single point in our DFT code, with a search for lower electronic states, 12 runs (150 atoms): 216 to 730 s each on 16 vCPUs (AMD EPYC, Intel Xeon, Intel Xeon 6975P-C).", "rev-vdW-DF2 single point in our DFT code, with a search for lower electronic states, 4 runs (150 atoms): 199 to 543 s each on 16 vCPUs (AMD EPYC, Intel Xeon).", "RPBE single point in our DFT code, with a search for lower electronic states, 4 runs (150 atoms): 161 to 674 s each on 16 vCPUs (AMD EPYC, Intel Xeon).", "HSE06-D3(BJ) single point in our DFT code, with a search for lower electronic states, 4 runs (150 atoms): 30 to 34 s each on one H100.", "r²SCAN+rVV10 single point in our DFT code, with a search for lower electronic states, 4 runs (150 atoms): 339 to 545 s each on 60 vCPUs (AMD EPYC, Intel Xeon)."]}